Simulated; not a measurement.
{"formula": "BaSi2O5", "space_group": "C2/c", "property": "lattice thermal conductivity", "of": {"temperature_K": 300}, "method": {"name": "the phonons' Boltzmann equation with three-phonon, four-phonon and isotope scattering, and wave-like tunnelling between branches, on forces from r²SCAN", "program": "The DFT code, and phono3py 4.13, with our own scripts for the force constants, the four-phonon rates and the isotopes' scattering", "known_error": "In our test of r²SCAN near 300 K on 44 crystals that are bonded in three dimensions, it lay typically 13% above single crystals' measured values and 50% above polycrystals', and one in ten was off by a factor of 2. Our first tests had four-phonon rates from the quartic constants alone. With this record's method, on r²SCAN's or r²SCAN+rVV10's forces from the DFT code, 68 crystals' conductivities near 300 K lay a median of 12% above their measured values, and missed them by a factor of 1.3 on average. Most of those have no molecular ion."}, "notes": ["The conductivity is a mean over directions, for the perfect lattice as it is at 0 K, whether or not that survives to this temperature.", "The force constants were fitted to the forces in 70 randomly displaced supercells, with Born charges found by perturbation theory with r²SCAN.", "The strongest bonds set the cubic forces' share, which says little of a loosely held atom.", "The carriers' medians are weighted by the heat that each mode carries, and that of the free path needn't be the product of the other two. These medians follow whichever modes still carry the heat, so more scattering can raise them.", "The carriers' speed along a direction is only its part that way, and the figures that name no direction are of the mean.", "Branches are counted from the lowest at each wavevector.", "The phonons' mesh has 126 wavevectors, and a listed mode's share of the heat is that of all its equivalent wavevectors together. The modes nearest Γ also stand for the longer waves that the mesh misses, so their shares, and those of the lowest frequencies, depend on the mesh.", "Tunnelling between branches is in the conductivity, and is left out of the shares of the heat and of the medians.", "The grains' walls are taken to scatter every phonon. The values by axis within one grain have the bulk crystal's tunnelling.", "An element's sites are numbered in the order in which the structure lists them.", "Wavevectors q are in the reciprocal axes of the conventional cell.", "The remaining notes are on the crystal's structure and ground state.", "The gap in r²SCAN is typically 20 to 30% too narrow, by our tests."], "values": {"conductivity_W_per_m_K": 1.4, "conductivity_by_axis_W_per_m_K": {"a": null, "b": null, "c": 0.83}, "principal_conductivities_W_per_m_K": null, "isotopically_pure_conductivity_W_per_m_K": 1.4, "conductivity_in_100_nm_grains_W_per_m_K": 1.3, "conductivity_by_axis_within_one_100_nm_grain_W_per_m_K": {"a": null, "b": null, "c": 0.73}, "frequency_below_which_heat_is_carried_in_100_nm_grains_cm-1": {"50%": 159, "90%": 612}, "percent_of_heat_by_the_lowest_three_branches_in_100_nm_grains": 26, "lattice_thermal_diffusivity_mm2_per_s": 0.79, "isochoric_heat_capacity_MJ_per_m3_K": 1.8, "heat_carriers": {"median_free_path_nm": 2.0, "median_speed_km_per_s": 2.0, "median_lifetime_ps": 1.1, "percent_of_heat_capacity_that_carries_half_the_heat": 6.0}, "heat_carriers_along_the_best_direction": null, "heat_carriers_along_the_worst_direction": null, "frequency_below_which_heat_is_carried_cm-1": {"50%": 109, "90%": 603}, "percent_of_heat_by_frequency_cm-1": {"0 to 100": 48, "100 to 200": 9, "200 to 300": 10, "300 to 400": 8, "400 to 500": 9, "500 to 600": 6, "600 to 700": 5, "over 700": 5}, "percent_of_heat_by_branch": {"1": 12, "2": 12, "3": 9, "4": 1, "5": 2, "6": 1, "7 to 144": 63}, "modes_that_carry_the_most_heat": [{"branch": 3, "at": "q = (1/3, 0, 0)", "equivalent_wavevectors": 2, "frequency_cm-1": 27, "speed_km_per_s": 5.5, "lifetime_ps": 24, "percent_of_heat": 6.4}, {"branch": 1, "at": "q = (0, 0, 1/3)", "equivalent_wavevectors": 2, "frequency_cm-1": 23, "speed_km_per_s": 2.6, "lifetime_ps": 25, "percent_of_heat": 3.4}, {"branch": 2, "at": "q = (1/3, 1/7, 0)", "equivalent_wavevectors": 4, "frequency_cm-1": 33, "speed_km_per_s": 2.6, "lifetime_ps": 7.5, "percent_of_heat": 2.0}, {"branch": 1, "at": "q = (1/3, 0, −1/3)", "equivalent_wavevectors": 2, "frequency_cm-1": 25, "speed_km_per_s": 2.3, "lifetime_ps": 20, "percent_of_heat": 1.9}, {"branch": 2, "at": "q = (1/3, 0, 0)", "equivalent_wavevectors": 2, "frequency_cm-1": 15, "speed_km_per_s": 2.9, "lifetime_ps": 24, "percent_of_heat": 1.8}, {"branch": 2, "at": "q = (0, 1/7, 0)", "equivalent_wavevectors": 2, "frequency_cm-1": 31, "speed_km_per_s": 2.8, "lifetime_ps": 8.8, "percent_of_heat": 1.7}, {"branch": 1, "at": "q = (0, 1/7, 0)", "equivalent_wavevectors": 2, "frequency_cm-1": 30, "speed_km_per_s": 2.7, "lifetime_ps": 9.1, "percent_of_heat": 1.7}, {"branch": 2, "at": "q = (1/3, 0, −1/3)", "equivalent_wavevectors": 2, "frequency_cm-1": 26, "speed_km_per_s": 2.8, "lifetime_ps": 11, "percent_of_heat": 1.5}], "heat_capacity_weighted_anharmonic_linewidth_percent_of_frequency": 3.6, "cubic_forces_at_classical_thermal_displacements_percent_of_harmonic": 14, "four_phonon_percent_of_heat_carrying_phonons_scattering": 6, "tunnelling_percent_of_conductivity": 35}, "structure": {"cell": {"a": 23.231, "b": 4.657, "c": 13.655, "beta": 97.53}, "sites": [["Ba", "4a", 0, 0, 0], ["Ba", "8f", 0.1638, 0.4523, 0.4362], ["Si", "8f", 0.0664, 0.1069, 0.7711], ["Si", "8f", 0.1022, 0.4116, 0.1504], ["Si", "8f", 0.237, 0.3758, 0.1795], ["O", "4e", 0, 0.77, 0.25], ["O", "8f", 0.0705, 0.4665, 0.5498], ["O", "8f", 0.0693, 0.1217, 0.1807], ["O", "8f", 0.0864, 0.0064, 0.3789], ["O", "8f", 0.1077, 0.3792, 0.7476], ["O", "8f", 0.1687, 0.322, 0.1355], ["O", "8f", 0.2297, 0.0072, 0.9061], ["O", "8f", 0.2369, 0.4354, 0.7806]], "relaxed_in": "r²SCAN", "starting_structure": "a measured one from the Crystallography Open Database"}, "ground_state": {"method": "r²SCAN", "program": "dft", "energy_above_hull_meV_per_atom": 0, "magnetic_order": "none"}, "notes_on_the_results": {"notes": ["The isotopes' scattering is by Tamura's formula, with each atom's density of modes from our own sum over 6,944 wavevectors, in place of phono3py's widths.", "The four-phonon rates are our own sum of the golden rule. Beside the quartic constants, their amplitude has the cubic ones in second order, which cancel much of the quartic term where stiff bonds swing.", "Resonances, which the three-phonon rates already count, are subtracted from the four-phonon ones, and a rate that then falls below zero is set to zero.", "The values along a and b aren't settled, since in the relaxation-time approximation they change by up to 35% between a coarser mesh of phonons and this one. That goes for the principal values too.", "The conductivity along c may not be converged, since the mesh of phonons has no more wavevectors along c than the coarser one that checks it.", "The conductivity would be 5% higher without four-phonon scattering, and 1% lower in the relaxation-time approximation.", "Our own correction for the longest sound waves, which phono3py's mesh samples poorly, gives 5% of the conductivity.", "Tunnelling isn't calculated again for the mean values without four-phonon scattering, with one isotope of each element and in grains, but is held at 0.50 W/(m K).", "By the fitted force constants, the lowest optical mode at Γ is 39 cm⁻¹, moving the atoms mostly along b, with 43% of its kinetic energy on O (19% on O8), 40% on Ba (21% on Ba1 and 19% on Ba2) and 17% on Si; and the lowest mode of the waves that double the cell, at the zone-boundary point q = (1, 0, 0), is 27 cm⁻¹, with 58% of its kinetic energy on O (14% on O7 and 13% on O8), 30% on Ba (25% on Ba2) and 12% on Si. Under 40 cm⁻¹ the fit can be off by tens of cm⁻¹, and can hide a weak instability.", "A separate calculation of its harmonic spectrum, by frozen waves, found no imaginary mode at its own wavevectors."]}, "run_times": {"this_property": ["Drawing of randomly displaced supercells: 8 s on 4 vCPUs (AMD EPYC).", "r²SCAN single point, 74 runs: from 10 s (144 atoms, 1 k-point) to 63 s (240 atoms, 3 k-points) on 16 vCPUs (AMD EPYC), summing to 29 min.", "r²SCAN DFPT permittivity and Born charges with their ground state (48 atoms, 15 k-points, further k-points of its own for the field's response): 22 s on 16 vCPUs (AMD EPYC 9R05).", "phono3py and our own script, phonon Boltzmann transport with three-phonon scattering and randomly sampled four-phonon processes, after a fit of force constants to given forces (48 atoms, 126 three-phonon q-points): 46 min on 16 vCPUs (AMD EPYC).", "Together these used 20 vCPU-hours."]}}